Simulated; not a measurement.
{"material": "amorphous Ta₇₆La₂₄ oxide", "nominal_atomic_percent": {"La": 7.36, "O": 69.33, "Ta": 23.31}, "how_its_cells_were_made": "The learned potential PET-MAD-S 1.6 cooled 6 melts of about 100 atoms (starting temperature 3900 to 4500 K) at 86 to 99 K/ps, with its pressure corrected to DFT's, to 45% of their starting temperature, and then to 300 K in a few ps. VASP, in r²SCAN+rVV10 without spin, then relaxed each glass's atoms and volume at 0 K. Springs kept the hot anions from pairing. So fast a quench leaves more disorder than a real glass has, and the composition may really crystallise or unmix.", "cell": "Number 4 of 6. One cell's values scatter about the glass's.", "atoms_in_the_cell": {"La": 7, "O": 68, "Ta": 23}, "structure": {"method": "A learned potential's quench, last relaxed in r²SCAN+rVV10 by our DFT code.", "cubic_cell_side_angstrom": 10.986, "positions_angstrom": {"La": [[1.75, 2.66, 4.74], [5.77, 2.5, 6.66], [9.81, 10.85, 9.97], [5.46, 4.77, 9.99], [4.44, 1.21, 2.35], [10.85, 7.73, 1.51], [6.51, 6.99, 2.12]], "O": [[7.66, 0.51, 6.83], [7.54, 4.76, 6.57], [0.55, 9.4, 8.72], [8.79, 8.48, 2.7], [0.47, 2.67, 2.53], [5.51, 8.89, 8.91], [1.46, 4.74, 6.24], [5.32, 0.64, 8.22], [3.66, 3.12, 3.35], [6.71, 6.49, 8.77], [7.42, 7.97, 0.24], [2.08, 7.01, 4.9], [10.15, 5.17, 5.23], [9.47, 9.73, 5.33], [7.67, 7.45, 6.41], [6.62, 2.84, 8.98], [7.39, 0.22, 9.61], [9.12, 2.72, 5.69], [6.31, 2.27, 0.82], [6.43, 3.52, 4.68], [5.76, 9.55, 6.38], [3.78, 4.1, 5.72], [1.7, 6.77, 7.62], [3.15, 8.49, 10.3], [2.24, 7.17, 1.73], [2.11, 0.76, 3.25], [2.28, 1.27, 6.52], [7.35, 5.21, 0.48], [4.66, 0.13, 10.83], [3.58, 6.26, 9.17], [1.22, 9.66, 6.06], [5.09, 4.71, 7.63], [8.56, 3.69, 3.05], [8.45, 10.91, 1.04], [8.36, 0.72, 4.07], [5.01, 0.69, 4.7], [9.53, 6.38, 9.25], [10.46, 10.58, 2.75], [1.08, 10.15, 0.59], [2.49, 1.35, 0.69], [10.48, 0.54, 7.47], [2.61, 3.82, 8.47], [10.59, 7.71, 4.48], [8.13, 6.21, 4.02], [1.12, 6.81, 10.32], [3.49, 9.81, 1.81], [3.03, 4.49, 0.18], [4.74, 6.6, 0.53], [4.95, 8.25, 3.22], [7.15, 9.0, 4.35], [10.72, 1.44, 0.47], [1.38, 8.92, 3.19], [5.7, 6.03, 5.03], [5.91, 4.54, 2.41], [4.28, 2.56, 10.0], [3.02, 9.78, 7.94], [10.4, 7.4, 7.04], [10.62, 5.35, 1.53], [3.49, 9.31, 4.75], [8.93, 3.19, 0.4], [1.79, 1.06, 9.19], [0.04, 0.76, 4.92], [0.77, 3.61, 10.5], [8.17, 9.1, 8.47], [3.79, 5.98, 3.33], [9.91, 8.47, 10.38], [6.2, 10.52, 2.69], [4.34, 7.03, 6.97]], "Ta": [[1.43, 10.98, 7.51], [4.77, 4.54, 4.02], [0.54, 6.43, 5.87], [3.07, 5.2, 7.33], [6.65, 10.24, 7.91], [3.0, 10.21, 0.16], [8.08, 7.57, 9.6], [2.93, 6.35, 0.14], [6.26, 6.17, 6.8], [0.1, 7.57, 8.91], [0.79, 0.71, 1.88], [3.06, 7.85, 3.47], [8.44, 4.36, 4.88], [2.4, 2.65, 10.08], [0.29, 9.77, 4.49], [8.6, 7.9, 4.83], [5.97, 1.4, 9.98], [5.29, 9.83, 4.54], [8.12, 10.35, 2.71], [7.44, 3.67, 1.5], [10.66, 3.58, 1.02], [9.3, 0.84, 5.77], [3.86, 8.22, 8.44]]}}, "density": {"method": "The volume that VASP's r²SCAN+rVV10 gave after the learned potential's quench.", "known_error": "It was 4% from the measured density (root mean square) in 45 oxide glasses and dense films.", "g_per_cm3": 7.79}, "thermal_conductivity": {"method": "Calculated by the harmonic theory of Allen and Feldman, in r²SCAN+rVV10 without spin, by our plane-wave PAW DFT code. That relaxed the cell's atoms again at its volume, to 0.003 eV/Å, and found its force constants by perturbation theory, at 500 eV and Γ. They were interpolated to 4×4×4 wavevectors, with the long-ranged forces of the Born charges. A mode's diffusivity sums its couplings to the others by the heat flux, and we gave that sum's delta function a Gaussian's standard deviation of 1.1 meV, which is four spacings of the lower half of the modes. The modes have Bose–Einstein statistics, and the structure is frozen at every temperature. Anharmonicity, the long free paths of sound waves, any electrons' heat and a film's interfaces are left out.", "known_error": "It usually reads low, and it failed its check on films. For about 55 bulk oxide glasses at room temperature, it gave a median 0.8 of the measured value, and 0.65 to 1.1 for eight in ten. About a quarter of those were measured as diffusivities, which we multiplied by our own heat capacities. For 19 oxide and nitride films the median was 0.8 too, but that range was 0.5 to 1.6, and it predicted the changes between one laboratory's films no better than assuming none. In–Zn and In–Ga–Zn oxides read 0.45 to 0.75, and no oxide of Hf or Zr could be checked. Other temperatures are nearly unchecked, and the cold values can be much lower still, as Si₃N₄'s was at 100 K.", "cautions": ["Some of these results are doubtful; see the notes after them."], "at_300_k_w_per_m_k": 0.708, "along_x_y_and_z_at_300_k_w_per_m_k": [0.752, 0.679, 0.692], "by_temperature_w_per_m_k": {"100 K": 0.376, "150 K": 0.502, "200 K": 0.594, "250 K": 0.66, "300 K": 0.708, "400 K": 0.769, "500 K": 0.805, "600 K": 0.826}, "notes_on_the_results": {"cautions": ["In this cell, some interpolated modes away from Γ are imaginary, and are left out."]}}, "dielectric_response": {"method": "Perturbation theory in r²SCAN+rVV10 by our DFT code, on a shifted 2×2×2 mesh, with the ions' part from the harmonic modes at Γ. One soft mode can dominate that part in a cell.", "known_error": "These weren't themselves checked against measurements. In 356 oxide cells both constants were a median 2% above those of a method in VASP, whose static constant erred by about 25% against measured oxides. That one was 1.6 to 1.8 times too high for five of nine films with much La or Zr, and only 0.4 to 0.6 of the four highest measured constants, those of Nb₂O₅, SrTa₂O₆, LaLuO₃ and a bismuth borate.", "electronic_dielectric_constant": 4.49, "static_dielectric_constant": 24.1, "mean_born_charges_e": {"La": 4.44, "O": -2.54, "Ta": 6.17}}, "run_times": ["r²SCAN+rVV10 relaxation, perturbation theory with a field and Allen–Feldman sums in our DFT code (98 atoms): 581 s on 16 vCPUs (AMD EPYC)."]}